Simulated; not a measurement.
{"formula": "RbTmO2", "space_group": "R-3m", "property": "point defect", "of": {"defect": "Tm on Rb's site"}, "method": {"name": "r²SCAN supercell at one k-point, searched from several starting structures in PBEsol, corrected for its size, and set against HSE06's band edges, with the 4f electrons of Tm held in the core, as many as Tm³⁺ has", "program": "VASP 6.6.1, with our DFT code for the band edges and the permittivity, and pydefect 0.10.1 for the correction", "known_error": "This sort of defect wasn't checked systematically, but donors' levels deeper than 0.1 eV were 0.4 eV from measured ones on average, and anion vacancies' 0.6 eV; any level at which the 4f shell of Tm gains or loses an electron is missing, and so is any charge that needs one; formation energies were 0.5 eV off for Schottky and Frenkel pairs, nearly all in halides, and a like calculation of neutral oxygen vacancies was 0.8 eV off."}, "notes": ["Charges from +2 to 0 were calculated, in a supercell of 48 atoms whose images lie 9.6 Å apart. There, at one mean-value k-point, away from Γ, VASP relaxed 14 defect structures with PBEsol, and then, with r²SCAN, the best at each charge that the defect held. A relaxation stops, often at its first step in the second functional, once it is predicted to gain under 4 meV more in the first or 8 meV in the second, and that gain is counted. One that runs out of steps may have up to 50 meV left. The size correction (after Kumagai and Oba) uses a static permittivity of 9.8 to 15.9 by axis.", "Aligned by the mean electrostatic potential, HSE06's valence-band top lies 0.73 eV below r²SCAN's, and its conduction-band bottom 0.29 eV above r²SCAN's, whose gap is 4.14 eV with the supercell's settings. The 4f electrons of Tm are held in the core, so any band edge, level or trapping that they would bring is left out. Unless it is said below, a deep level stays put while those edges move, so its depth changes by that edge's shift.", "Each charge's spin was chosen at a k-point that splits degenerate levels, and in PBEsol unless another came close there, so a higher one may be the true one. Only the nearest neighbours are listed, so longer bonds may be left out. HSE06 often makes so wide a gap too narrow, by a few tenths of an eV or, in the widest, by over 2 eV, so levels may lie further from one edge or both than is given, and one just inside the true gap may be missed. The edges' error also passes into the formation energies of charged states, and of those with a shallow or localised carrier.", "The remaining notes are on the crystal's structure and ground state.", "Tm is calculated as trivalent, with its 4f electrons held in the core, so their moment and levels are left out. Its PAW file is pslibrary's, regenerated with an added f projector that was set by agreement with VASP.", "Tm's empty 4f level may really lie below the conduction band, and narrow the gap.", "The gap in r²SCAN is usually too narrow, unless a real 4f level lies inside it."], "caution": "Some of these results are doubtful; see the notes after them.", "structure": {"cell": {"a": 3.413, "c": 19.455}, "sites": [["Rb", "3a", 0, 0, 0], ["Tm", "3b", 0, 0, 0.5], ["O", "6c", 0, 0, 0.2244]], "relaxed_in": "r²SCAN", "starting_structure": "a measured one from the Crystallography Open Database"}, "values": {"host_band_gap_eV": 5.16, "stable_charges": [2, 1, 0], "further_charges_may_be_stable": true, "transition_levels": [{"charges": "+2/+1", "above_valence_band_eV": 4.25, "below_conduction_band_eV": 0.91, "kind": "electron localised at the defect"}, {"charges": "+1/0", "above_valence_band_eV": null, "below_conduction_band_eV": null}], "formation_energy_with_fermi_level_at_valence_band_top_eV": {"+2": -3.64, "+1": 0.6, "0": 5.71}, "formation_energy_with_fermi_level_in_mid_gap_eV": 1.52, "growth_for_these_energies": {"favours_the_defect": "most", "chemical_potentials_from_elements_at_0_K_eV": {"Tm": -3.71, "Rb": 0.0}, "in_equilibrium_with": ["elemental Rb", "solid Tm₂O₃ from the Materials Project"]}, "opposite_growth": {"chemical_potentials_from_elements_at_0_K_eV": {"Tm": -8.59, "Rb": -0.94}, "in_equilibrium_with": ["solid Rb₂O₂ from the Materials Project"], "adds_to_formation_energy_eV": 3.94}, "unpaired_electrons_outside_4f_shells": {"+2": 0, "+1": 1, "0": null}, "capture_of_a_carrier": {"charge_before": 1, "captures": "hole", "zero_phonon_line_eV": 4.24, "relaxation_energy_eV": 1.31, "mean_phonon_energy_meV": 37, "huang_rhys_factor": 35.2, "classical_barrier_to_nonradiative_capture_eV": 1.64, "emission_peak_if_radiative_eV": 2.93, "emission_width_at_300_K_eV": 0.66}}, "ground_state": {"method": "r²SCAN", "program": "our DFT code", "energy_above_hull_meV_per_atom": 0, "magnetic_order_without_4f_moments": "none"}, "notes_on_the_results": {"notes": ["At the level (+2/+1) the electron is localised on a single Tm (one with 4 O neighbours). Its energy is taken from the orbital that it fills, in the distorted cell with that orbital empty, since r²SCAN would spread it out, and moves with the conduction-band bottom from r²SCAN to HSE06. The level (+1/0) isn't settled, since if the localised electron comes out too deep, it comes out too near the conduction band. The crossing (+2/0) doesn't depend on that, and lies 4.67 eV above the valence-band top.", "At a charge of +2, it has 4 O at 2.12 to 2.37 Å and 5 Rb at 3.44 to 3.60 Å, where Rb had 6 O at 2.89 Å and 6 Rb at 3.41 Å (of which 1 Rb is now 3.63 Å away and 2 O are now 3.23 Å away), and lies 0.5 Å off the site, and one O atom has moved 0.8 Å towards the defect's site. At a charge of 0, with two unpaired electrons and 54% of the atoms' spin on one Tm, it has 4 O at 2.27 to 3.04 Å and 4 Rb at 3.24 to 3.54 Å, where Rb had 6 O at 2.89 Å and 6 Rb at 3.41 Å (of which 2 Rb are now 3.63 to 3.67 Å away and 2 O are now 3.12 to 3.18 Å away), and lies 0.3 Å off the site. At a charge of +1 the defect has the localised electron. 55% of its orbital is on one Tm, with 7% on one Rb nearby. The Tm's 4 bonds to O, of 2.12 to 2.37 Å, change by between −0.08 and +0.77 Å. The Tm moves 0.38 Å relative to those neighbours.", "At a charge of +1 the defect can capture a hole from the valence-band top, which frees 4.24 eV. The atoms then move, by 4.8 amu^½ Å in mass-weighted distance, and give 1.31 eV to phonons, so the emission peaks at 2.93 eV. Of that relaxation, 0.49 eV is the correction for the cell's size, mostly for the ions' polarisation beyond it. The motion and its forces are only those within the cell. By the forces that set off that motion, the phonons' mean energy is 37 meV, and so the Huang–Rhys factor is 35. That makes the band 0.52 eV wide at half its height in the cold, and 0.66 eV at 300 K. The two states' parabolas cross 1.6 eV up, which is the classical barrier to capture without light. Any error in HSE06's gap passes into these energies. Stiff modes rule the phonons' mean energy, so the Huang–Rhys factor is a lower bound. This isn't the light of a transition within Tm's own d or f shells, which wasn't calculated. The hole is taken from its band's edge, though by this method it first traps itself in this crystal, by 0.49 eV, which would lower the zero-phonon line by as much. In our tests in GaN, this method's emission peaks were 0.15 to 0.9 eV too low.", "The spin isn't settled, since with no unpaired electrons the charge of 0 lies only about 0.13 eV higher than with two. No run was made at a negative charge, since the search stops where PBEsol shows no level of the defect's own for more electrons, so such a state isn't ruled out.", "These numbers aren't settled, and are only for information. Counted from the valence-band top, the runs put the level (+1/0) at 5.10 eV.", "O₂ is taken as no richer than at 1000 K and 1 bar, and all else is at 0 K. With the Fermi level less than 1.82 eV above the valence-band top its energy is below zero, so it would form until it had pushed the Fermi level back.", "Another form of this crystal is 2 meV per atom lower, so this one may be unstable to a distortion that this supercell can't hold."]}, "run_times": {"this_property": ["Our DFT code, r²SCAN single point (4 atoms, 196 k-points): 5 s on 4 vCPUs (Intel Xeon).", "Our DFT code, HSE06 single point with band energies (4 atoms, 100 k-points, bands at 1 k-point): 30 s on 16 vCPUs (Intel Xeon).", "Our DFT code, r²SCAN single point with band energies (4 atoms, 432 k-points, bands at 4 k-points): 6 s on 4 vCPUs (Intel Xeon).", "Our DFT code, r²SCAN DFPT Γ-point phonons, permittivity and Born charges with their ground state (4 atoms, 196 k-points, 256-point k-mesh for the field's response in a reduced basis, 672-point k-mesh for the sum of the electric susceptibility): 2.7 min on 4 vCPUs (Intel Xeon).", "pydefect, finite-size charge corrections, 21 runs: 2 to 6 s each on 4 vCPUs (AMD EPYC), summing to 71 s.", "Its runs, timed or not, include those on the perfect crystal, and any on an element, but not those behind its hull of competing phases."]}}